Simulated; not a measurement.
{"material": "amorphous SiO₂/largely crystalline HfO₂ with an oxide layer of 75% Th and 25% Mg", "family": "dipole layers between amorphous silica and largely crystalline hafnia", "design": {"dopant": "Th", "codopant": "Mg", "share": 25}, "added_cations_1e14_per_cm2": {"Mg": 1.81, "Th": 5.44}, "method": "Learned potentials made this structure. NEP89 quenched the two films, and PET-MAD relaxed them, and then, with every mass set to 25 u, melted the middle of the stack at 5000 K, held it at 3200 K for 4.5 ps, cooled it to 1400 K in 9 ps and then to 100 K, and relaxed it. r²SCAN at 500 eV (PAW, Γ point, dipole correction) then relaxed it for up to 12 steps, towards 0.12 eV/Å. Atoms tagged 0 stayed where the potentials put them, and those tagged 2 moved as one body. The undoped stacks' and crystalline oxides' values were calculated beforehand in the DFT code, with the same PAW files. A threshold shift is the vacuum step of a blank, which is the same stack with a layer of HfO₂, less this stack's.", "check_against_measurements": "This method missed its check: for six elements, differences between mean shifts were 0.32 V off, where 0.25 was allowed and predicting no change gives 0.44. That supports a large change's direction, and not its size. The other quantities are unchecked. No measured shift was compared for Th.", "limits": "There is no silicon channel, gate metal or fixed charge, and the layer was put at the interface by hand. The potentials have no explicit long-range electrostatics. PET-MAD's energies favour large dipoles more than r²SCAN's do, so it probably exaggerates differences between layers. The slab's free faces can set its gap. The melt's height is fixed by an assumed volume for each oxide, which the added thickness mostly repeats.", "note": "This is one small glass. Its step scatters from glass to glass by 0.6 to 1.2 V, depending on the layer, so only the mean of many is a prediction. A state's shares are as the DFT code divides it among the atoms, and another division would give other shares.", "zero_of_the_shifts": "The blank only adds HfO₂ to HfO₂, which should shift nothing, yet its vacuum step lies 0.26 ± 0.05 V from that of the stack with no layer, for an unknown cause. So the zero of these shifts is unsure by about that much, and those from the blank were mostly more negative than the measured ones.", "threshold_shift_of_all_cells_V": {"mean": -0.426, "standard_error": 0.066, "cells": 126, "mean_from_the_stack_with_no_layer": -0.151}, "r2SCAN": {"vacuum_step_hafnia_less_silica_eV": -1.013, "slab_gap_eV": 4.058, "highest_filled_state_shares": {"O": 0.95, "Si": 0.03, "Hf": 0.01, "Th": 0.01, "Mg": 0.01}, "lowest_empty_state_shares": {"O": 0.44, "Si": 0.0, "Hf": 0.49, "Th": 0.06, "Mg": 0.0}, "threshold_shift_V": 0.245, "largest_force_left_eV_per_angstrom": 0.937, "dopants": {"Mg": {"effective_coordination_number": 4.02, "oxygen_bond_angstrom": 2.065, "share_of_its_oxygens_on_Si": 0.56, "share_of_its_oxygens_on_Hf": 0.22}, "Th": {"effective_coordination_number": 5.28, "oxygen_bond_angstrom": 2.311, "share_of_its_oxygens_on_Si": 0.41, "share_of_its_oxygens_on_Hf": 0.62}}, "Si_O_Si_bridges": 40, "oxygens_on_one_Si": 16, "O_O_bonds": 0}, "structure_from_the_learned_potentials": {"cell_angstrom": [10.5, 10.5, 29.0], "elements": "O Si Si O O Si Si O O Si O O O O O O Si Si O O O O O Si O O O O O Si O O Si Si Si O O O O O Si O Si O O Si O Si O O O O O O Si Si Si O Si O Si O O O O O Si Si Si O O O O O Hf O O O O O Hf O Hf O Hf O O O O Hf O O O O O Hf O Hf Hf O Hf O O Hf Hf O O O O Hf O O Hf O O Hf Hf O Hf Hf O Hf Hf O O O Hf O O O O Hf O Hf O O Hf Hf O O O O O O O O Th O O Mg O O O O O O O O Th Mg Th O Th Th O Th", "tags": "1000100101101101111100110000111110100111001011001001100111001011001001112222122121212212112222211222212112121122122112121111112121122112221111111111111111111111111111", "positions_angstrom": [[1.827, 4.727, 9.888], [0.858, 0.258, 6.392], [0.683, 7.931, 6.044], [0.767, 7.976, 7.674], [8.891, 4.907, 14.364], [5.648, 7.048, 6.299], [1.409, 3.101, 6.457], [6.063, 6.072, 11.446], [6.904, 7.275, 5.246], [3.281, 1.04, 11.51], [0.482, 8.168, 11.967], [8.52, 2.298, 7.92], [0.434, 6.098, 18.133], [8.448, 2.202, 13.217], [2.857, 6.079, 7.764], [4.342, 0.222, 10.599], [3.958, 8.12, 14.052], [1.118, 1.919, 16.541], [0.955, 1.309, 15.032], [2.072, 8.661, 9.817], [10.346, 3.455, 6.199], [1.143, 9.414, 5.51], [6.617, 0.17, 11.87], [9.362, 8.397, 12.323], [4.306, 6.373, 5.643], [8.108, 4.556, 6.698], [7.948, 8.412, 7.331], [8.141, 2.042, 5.446], [9.343, 9.969, 12.758], [7.639, 2.563, 9.27], [8.266, 7.79, 11.281], [4.107, 7.478, 12.58], [4.429, 6.213, 11.635], [8.178, 8.204, 5.71], [5.97, 0.205, 10.4], [1.36, 10.481, 7.915], [1.685, 6.778, 5.516], [2.494, 2.049, 10.444], [6.342, 9.489, 9.343], [2.489, 8.718, 14.274], [8.206, 0.493, 6.0], [6.148, 6.028, 7.447], [9.981, 6.082, 14.152], [6.993, 0.261, 7.095], [4.307, 7.109, 15.312], [1.238, 9.254, 11.074], [1.627, 2.932, 8.044], [8.802, 3.104, 6.523], [10.496, 9.792, 10.024], [5.395, 8.51, 7.028], [6.852, 3.969, 8.949], [8.753, 2.447, 10.447], [3.911, 6.487, 10.126], [9.749, 0.4, 6.514], [2.838, 5.842, 6.17], [2.439, 3.258, 9.395], [7.681, 6.282, 10.852], [9.285, 7.464, 13.656], [6.639, 9.308, 7.763], [1.596, 1.596, 5.824], [1.984, 4.493, 12.98], [2.412, 4.269, 5.884], [8.475, 5.152, 11.611], [6.436, 1.548, 9.613], [9.667, 7.594, 5.521], [8.064, 9.692, 5.005], [3.16, 5.438, 9.193], [0.899, 9.18, 8.765], [7.376, 5.182, 8.015], [7.935, 6.189, 9.214], [1.081, 3.311, 12.367], [3.886, 3.953, 9.008], [4.533, 6.43, 22.183], [4.203, 8.18, 23.994], [3.055, 9.93, 23.568], [7.012, 4.68, 23.948], [8.67, 2.452, 18.702], [9.456, 8.183, 23.992], [7.055, 9.934, 21.989], [8.82, 5.032, 17.3], [0.391, 1.18, 22.462], [0.772, 3.477, 17.014], [5.648, 4.68, 22.47], [4.787, 9.238, 17.352], [3.058, 2.93, 23.566], [1.76, 4.686, 23.944], [2.581, 4.058, 14.452], [7.061, 6.424, 21.987], [3.928, 1.646, 12.839], [7.178, 9.961, 19.875], [4.531, 2.93, 22.175], [4.529, 9.933, 22.184], [9.782, 6.434, 22.179], [1.758, 1.18, 23.934], [9.455, 4.686, 23.995], [1.56, 6.415, 19.809], [4.003, 4.363, 16.61], [8.311, 6.431, 23.572], [5.646, 1.182, 22.473], [9.453, 1.176, 23.99], [8.309, 2.931, 23.577], [2.761, 4.145, 19.513], [1.805, 2.934, 21.982], [2.802, 2.276, 20.168], [4.496, 4.586, 18.506], [7.061, 2.931, 21.99], [0.959, 1.455, 20.21], [9.781, 2.934, 22.186], [0.344, 7.976, 20.311], [4.306, 7.961, 18.817], [9.775, 9.93, 22.173], [7.014, 8.18, 23.94], [9.904, 4.105, 18.701], [1.805, 9.928, 21.981], [1.81, 6.43, 21.982], [6.97, 2.974, 19.703], [7.082, 6.297, 19.887], [4.2, 1.185, 23.994], [8.487, 0.499, 17.239], [3.057, 6.429, 23.57], [4.632, 2.499, 18.97], [4.476, 0.95, 17.598], [9.145, 7.092, 17.193], [2.808, 8.145, 19.986], [0.401, 4.763, 20.358], [6.163, 3.39, 14.053], [0.396, 4.684, 22.467], [5.862, 8.284, 20.24], [1.762, 8.182, 23.939], [6.611, 0.38, 18.146], [8.206, 7.577, 18.913], [8.309, 9.93, 23.57], [7.012, 1.185, 23.949], [6.024, 8.389, 15.922], [7.397, 6.961, 16.139], [4.202, 4.676, 23.989], [0.395, 8.184, 22.464], [5.644, 8.182, 22.47], [0.922, 5.69, 13.445], [6.3, 1.173, 20.474], [5.714, 4.637, 20.367], [0.081, 6.654, 15.608], [5.044, 1.503, 15.742], [8.259, 4.683, 19.902], [6.389, 3.849, 17.948], [1.755, 8.99, 17.244], [0.776, 9.506, 15.405], [9.442, 9.074, 16.73], [0.103, 0.865, 17.331], [7.75, 4.004, 12.874], [8.969, 10.26, 19.229], [7.266, 9.942, 15.714], [3.107, 6.326, 18.245], [5.604, 6.416, 18.467], [5.219, 9.179, 14.229], [3.4, 5.025, 12.232], [1.938, 0.015, 11.844], [8.016, 1.993, 15.968], [10.076, 1.68, 11.996], [4.138, 2.824, 14.483], [2.161, 5.489, 16.234], [2.629, 1.599, 17.045], [1.085, 9.882, 19.245], [6.621, 0.902, 13.997], [3.268, 0.4, 19.326], [7.258, 4.108, 15.936]]}, "structure_after_r2SCAN": {"cell_angstrom": [10.5, 10.5, 29.0], "elements": "O Si Si O O Si Si O O Si O O O O O O Si Si O O O O O Si O O O O O Si O O Si Si Si O O O O O Si O Si O O Si O Si O O O O O O Si Si Si O Si O Si O O O O O Si Si Si O O O O O Hf O O O O O Hf O Hf O Hf O O O O Hf O O O O O Hf O Hf Hf O Hf O O Hf Hf O O O O Hf O O Hf O O Hf Hf O Hf Hf O Hf Hf O O O Hf O O O O Hf O Hf O O Hf Hf O O O O O O O O Th O O Mg O O O O O O O O Th Mg Th O Th Th O Th", "tags": "1000100101101101111100110000111110100111001011001001100111001011001001112222122121212212112222211222212112121122122112121111112121122112221111111111111111111111111111", "positions_angstrom": [[2.071, 4.645, 9.904], [0.858, 0.258, 6.392], [0.683, 7.931, 6.044], [0.767, 7.976, 7.674], [9.456, 4.557, 14.146], [5.648, 7.048, 6.299], [1.409, 3.101, 6.457], [6.374, 5.841, 11.319], [6.904, 7.275, 5.246], [3.449, 1.001, 11.417], [0.715, 8.169, 12.046], [8.52, 2.298, 7.92], [1.006, 5.699, 17.941], [9.008, 1.983, 13.09], [2.857, 6.079, 7.764], [4.474, 0.045, 10.615], [4.631, 7.89, 13.934], [1.789, 1.522, 16.652], [1.972, 0.931, 15.138], [2.137, 8.613, 9.735], [10.346, 3.455, 6.199], [1.143, 9.414, 5.51], [6.86, 0.13, 11.787], [9.557, 8.235, 12.378], [4.306, 6.373, 5.643], [8.108, 4.556, 6.698], [7.948, 8.412, 7.331], [8.141, 2.042, 5.446], [9.404, 9.782, 12.866], [7.602, 2.555, 9.254], [8.501, 7.69, 11.255], [4.514, 7.234, 12.474], [4.757, 5.993, 11.488], [8.178, 8.204, 5.71], [6.086, 0.154, 10.399], [1.36, 10.481, 7.915], [1.685, 6.778, 5.516], [2.705, 1.897, 10.218], [6.452, 9.436, 9.349], [3.265, 8.674, 14.184], [8.206, 0.493, 6.0], [6.148, 6.028, 7.447], [10.439, 5.804, 13.916], [6.993, 0.261, 7.095], [4.953, 6.857, 15.174], [1.429, 9.181, 11.058], [1.627, 2.932, 8.044], [8.802, 3.104, 6.523], [10.59, 9.775, 10.093], [5.395, 8.51, 7.028], [6.852, 3.969, 8.949], [8.641, 2.501, 10.492], [4.205, 6.366, 10.002], [9.749, 0.4, 6.514], [2.838, 5.842, 6.17], [2.61, 3.197, 9.288], [7.955, 6.168, 10.809], [9.584, 7.155, 13.576], [6.639, 9.308, 7.763], [1.596, 1.596, 5.824], [2.345, 4.247, 12.748], [2.412, 4.269, 5.884], [8.82, 5.096, 11.56], [6.423, 1.508, 9.562], [9.667, 7.594, 5.521], [8.064, 9.692, 5.005], [3.339, 5.374, 9.115], [0.899, 9.18, 8.765], [7.376, 5.182, 8.015], [8.097, 6.12, 9.156], [1.4, 3.064, 12.155], [4.01, 3.888, 8.766], [5.071, 5.83, 21.958], [4.741, 7.579, 23.769], [3.593, 9.33, 23.343], [7.55, 4.08, 23.722], [9.249, 1.907, 18.511], [9.994, 7.583, 23.766], [7.593, 9.333, 21.763], [9.445, 4.566, 17.072], [0.929, 0.58, 22.236], [1.304, 3.073, 16.922], [6.186, 4.079, 22.244], [5.659, 8.781, 17.325], [3.596, 2.33, 23.34], [2.298, 4.085, 23.719], [2.913, 3.822, 14.226], [7.599, 5.824, 21.761], [4.046, 1.705, 12.675], [7.57, 9.414, 19.636], [5.069, 2.33, 21.95], [5.067, 9.333, 21.958], [10.32, 5.834, 21.953], [2.296, 0.58, 23.709], [9.993, 4.085, 23.769], [2.172, 5.812, 19.622], [4.452, 3.838, 16.334], [8.849, 5.83, 23.346], [6.184, 0.582, 22.247], [9.991, 0.576, 23.764], [8.847, 2.331, 23.351], [3.387, 3.727, 19.385], [2.343, 2.334, 21.756], [3.302, 1.764, 19.806], [5.059, 4.078, 18.202], [7.599, 2.331, 21.764], [1.486, 0.843, 19.997], [10.319, 2.334, 21.96], [0.906, 7.392, 20.098], [4.81, 7.439, 18.57], [10.313, 9.33, 21.948], [7.552, 7.58, 23.714], [10.36, 3.585, 18.549], [2.343, 9.327, 21.756], [2.348, 5.83, 21.756], [7.426, 2.356, 19.402], [7.558, 5.734, 19.667], [4.738, 0.585, 23.768], [9.111, 0.086, 17.152], [3.595, 5.829, 23.344], [5.236, 2.028, 18.789], [5.136, 0.419, 17.487], [9.765, 6.656, 17.083], [3.379, 7.531, 19.84], [0.957, 4.191, 20.139], [6.659, 2.928, 13.921], [0.934, 4.084, 22.242], [6.349, 7.683, 20.044], [2.3, 7.582, 23.713], [7.188, 0.276, 18.007], [8.685, 7.049, 18.719], [8.847, 9.329, 23.345], [7.55, 0.584, 23.724], [6.71, 7.904, 15.775], [8.049, 6.474, 15.942], [4.74, 4.076, 23.763], [0.933, 7.584, 22.238], [6.182, 7.581, 22.244], [1.301, 5.501, 13.041], [6.715, 0.581, 20.284], [6.238, 4.089, 20.124], [0.649, 6.304, 15.358], [5.409, 0.959, 15.596], [8.76, 4.141, 19.662], [6.955, 3.364, 17.662], [2.633, 8.627, 17.103], [1.501, 9.19, 15.354], [10.239, 8.612, 16.727], [0.701, 0.409, 17.236], [8.066, 3.628, 12.418], [9.369, 9.722, 19.082], [7.936, 9.473, 15.744], [3.641, 5.816, 17.986], [6.119, 5.908, 18.196], [6.024, 8.776, 14.032], [3.778, 4.771, 12.027], [2.094, -0.019, 11.773], [8.639, 1.528, 15.762], [10.355, 1.543, 11.663], [4.58, 2.516, 14.408], [2.578, 5.03, 16.105], [3.153, 1.364, 17.557], [1.719, 9.285, 19.14], [7.272, 0.496, 13.96], [3.952, -0.229, 19.264], [7.937, 3.726, 15.661]]}, "run_times": ["melt and quench of 2 cells with the learned potential PET-MAD, 64 runs (166 atoms): 3,061 to 6,061 s each on 4 vCPUs (AMD EPYC, Intel Xeon).", "r²SCAN relaxation, 127 runs (166 atoms): 162 to 914 s each on 16 vCPUs (AMD EPYC, Intel Xeon).", "HSE06 single point, 4 runs (166 atoms): 492 to 948 s each on 16 vCPUs (AMD EPYC, Intel Xeon)."]}